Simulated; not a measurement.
{"formula": "Rb2CeScSe4", "space_group": "P2/m", "property": "electric field gradients and quadrupole couplings", "method": {"name": "r²SCAN+rVV10", "program": "dft", "known_error": "In our tests on 74 crystals, none a known magnet or with a U, 83 quadrupole couplings lay typically 10% from the measured ones, but small ones can be far off, and in four salts with nearly degenerate d orbitals Fe's Mössbauer splittings were mostly 1.6 to 3 times too large."}, "notes": ["The gradients are for atoms at rest. Vzz is the tensor's principal value of largest size. A coupling is the size of eQVzz/h, for the isotope's tabulated quadrupole moment Q (Stone, IAEA, INDC(NDS)-0833, 2021). A site's number counts its element's sites in the structure's order.", "Spin–orbit coupling is left out, which can move the gradients at and beside Ce. In our tests it moved some heavy elements' by next to nothing, and Bi's in Bi₂Se₃ by over half.", "The gradients are those of the magnetic state, whose order, uneven filling of the orbitals or slight distortion can give a site a gradient or an asymmetry that the structure's symmetry forbids. Where it makes a site's atoms differ, the largest is given. An NQR line leaves out the hyperfine field of that order, which would split it.", "The remaining notes are on the crystal's structure and ground state.", "r²SCAN leaves the 4f electron of trivalent Ce at the Fermi level, which can make an insulator a metal. A partly filled 4f shell has several states in r²SCAN, and a calculation can end in one that is up to 0.1 eV per atom above the lowest.", "Beside the open 4f shell of trivalent Ce, Eu or Yb, the gap in r²SCAN+rVV10 usually opens at the 4f levels, and was 4 to 8 times too narrow in our tests on five oxides.", "r²SCAN+rVV10 can choose the wrong magnetic order, or give one to a crystal that really has none."], "caution": "The crystal's structure or ground state is in some doubt; see the notes after the results.", "values": {"sites": {"Rb1": {"Vzz_1e21_V_per_m2": -4.89, "asymmetry": 0.14, "isotope": "87Rb", "quadrupole_coupling_size_MHz": 15.8, "highest_NQR_line_MHz": 7.92}, "Rb2": {"Vzz_1e21_V_per_m2": -6.41, "asymmetry": 0.18, "isotope": "87Rb", "quadrupole_coupling_size_MHz": 20.7, "highest_NQR_line_MHz": 10.4}, "Ce": {"Vzz_1e21_V_per_m2": null}, "Sc": {"Vzz_1e21_V_per_m2": 0.88, "asymmetry": 0.5, "Vzz_axis": "at 90° to its shortest bond (to Se)", "isotope": "45Sc", "quadrupole_coupling_size_MHz": 4.68, "highest_NQR_line_MHz": 0.976}, "Se1": {"Vzz_1e21_V_per_m2": 6.0, "asymmetry": 0.41}, "Se2": {"Vzz_1e21_V_per_m2": -6.64, "asymmetry": 0.5}}}, "structure": {"cell": {"a": 7.282, "b": 4.197, "c": 8.233, "beta": 107}, "sites": [["Rb", "1a", 0, 0, 0], ["Rb", "1e", 0.5, 0.5, 0], ["Ce", "1f", 0, 0.5, 0.5], ["Sc", "1g", 0.5, 0, 0.5], ["Se", "2m", 0.2534, 0, 0.6987], ["Se", "2n", 0.2875, 0.5, 0.3092]], "relaxed_in": "r²SCAN+rVV10", "starting_structure": "a calculated one from the Alexandria database"}, "ground_state": {"method": "r²SCAN+rVV10", "program": "dft", "energy_above_hull_meV_per_atom": 29, "magnetic_order": "ferromagnetic", "kind_of_order_is_decided_in_this_method": false}, "notes_on_the_results": {"notes": ["In 10²¹ V/m², Vzz comes out as +4.42 (asymmetry 0.64) at Ce. That isn't given as a value, since the f shell may be partly filled, and this calculation can't be relied on for which of its orbitals are filled.", "The remaining notes are on the crystal's structure and ground state.", "The magnetic order is undecided, since the lowest states are too close to rank with confidence.", "The gap depends on the order: in r²SCAN+rVV10 and on the same k-points, another state, with opposed spins and no net moment, has a gap that is 0.06 eV wider."]}, "run_times": {"this_property": ["r²SCAN+rVV10 single point with electric field gradients (8 atoms, 168 k-points, spin-polarised): 47 s on 16 vCPUs (Intel Xeon)."]}}